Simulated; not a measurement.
{"formula": "Hf4CN3", "space_group": "R-3m", "property": "relaxed structure and formation energy", "method": {"name": "r²SCAN", "program": "dft", "known_error": "On compounds other than oxides and halides in our tests, it missed measured formation enthalpies by 0.06 eV per atom and volumes by 1.6% on average. Its competing phases and elements may have used one too. Put on one zero, their energies agreed within 0.13 meV per atom in nine of ten, but about one magnetic run in fifty ended in another state."}, "notes": ["A learned potential took the relaxation's first steps, and DFT finished it. No distortion of lower symmetry was looked for, except any that an order of spins or orbitals brings, so the crystal may be unstable against one.", "The values with spin–orbit coupling rest on a further run, with no atom moved. All the others leave it out.", "The hull is built from a list of measured and predicted phases of these elements, in the same method. Most of those were relaxed by a learned potential and then loosely by DFT, which in a few left the potential's cell as it was.", "In our tests the cohesive energies of 22 transition metals missed by 0.4 eV per atom on average, and a compound carries its elements' errors in proportion.", "The states at the Fermi level are averaged over about 0.1 eV.", "A label such as Hf1 counts that element's sites, in the structure's order.", "The formation energy is relative to hcp Hf, graphite and N₂ molecules.", "The relaxed crystal is itself among the listed phases, one from the Materials Project."], "caution": "Some of these results are doubtful; see the notes after them.", "structure": {"cell": {"a": 3.223, "c": 31.563}, "sites": [["Hf", "6c", 0, 0, 0.1258], ["Hf", "6c", 0, 0, 0.3743], ["C", "3a", 0, 0, 0], ["N", "3b", 0, 0, 0.5], ["N", "6c", 0, 0, 0.2484]], "relaxed_in": "r²SCAN", "before_relaxation": {"source": "a calculated one from the Materials Project", "space_group": "R-3m", "cell": {"a": 3.214, "c": 31.478}, "sites": [["Hf", "6c", 0, 0, 0.1258], ["Hf", "6c", 0, 0, 0.3743], ["C", "3a", 0, 0, 0], ["N", "3b", 0, 0, 0.5], ["N", "6c", 0, 0, 0.2484]]}}, "values": {"formation_energy_eV_per_atom": -1.72, "energy_above_hull_meV_per_atom": 23, "cohesive_energy_eV_per_atom": 7.65, "band_gap_eV": 0.0, "states_at_fermi_level_per_eV_per_atom": 0.26, "unenhanced_sommerfeld_coefficient_mJ_per_K2_per_mol_of_atoms": 0.62, "density_g_per_cm3": 13.48, "volume_Å3_per_atom": 11.83, "magnetic_order": "none", "formation_energy_with_spin_orbit_eV_per_atom": -1.715, "band_gap_with_spin_orbit_eV": 0.0, "states_at_fermi_level_with_spin_orbit_per_eV_per_atom": 0.26, "dimensions_of_bonding": 3, "is_polar": false, "nearest_neighbours_Å": {"Hf–N": 2.26, "Hf–C": 2.27}, "neighbours": {"Hf1": "6 N at 2.26 Å and 12 Hf (3 at 3.18, 6 at 3.22 and 3 at 3.26 Å) [HfN₆ octahedron]", "Hf2": "3 C at 2.27 Å, 3 N at 2.32 Å and 12 Hf (3 at 3.19, 6 at 3.22 and 3 at 3.26 Å) [HfC₃N₃ octahedron]", "C": "6 Hf at 2.27 Å", "N1": "6 Hf at 2.26 Å", "N2": "6 Hf (3 at 2.26 and 3 at 2.32 Å)"}, "lowest_mixture_of_other_formulas": [{"formula": "HfN", "space_group": "P6_3/mmc", "share_of_atoms": 0.5, "formation_energy_eV_per_atom": -1.918, "structure_is_from": "OQMD"}, {"formula": "Hf2CN", "space_group": "I4_1/amd", "share_of_atoms": 0.5, "formation_energy_eV_per_atom": -1.568, "structure_is_from": "our own calculations"}], "energy_above_that_mixture_meV_per_atom": 23}, "notes_on_the_results": {"notes": ["Through its 6 N, Hf1 shares edges with 12 Hf, and corners with 6 Hf (Hf–N–Hf 178 to 180°). Through its 3 C and 3 N, Hf2 shares edges with 12 Hf, and corners with 6 Hf (Hf–C/N–Hf 178 to 180°).", "Another structure of this formula, one from Alexandria in space group Pm-3m, lies 10 meV per atom below the crystal. That structure has a formation energy of −1.730 eV per atom and 11.8 Å³ per atom, and is listed with 8 atoms in its primitive cell. On its own mesh of k-points, that structure's gap is zero in r²SCAN.", "The HfN in the mixture lies 39 meV per atom below a measured form, which is in space group Fm-3m (COD 1539063).", "No lower state came from starting with parallel spins."]}, "run_times": {"relaxation_and_ground_state": ["The learned potential PET-MAD, first guess at the structure, which DFT may not use (8 atoms): 16 s on 4 vCPUs (Intel Xeon).", "r²SCAN single point, 4 runs (8 atoms): from 5 s (98 k-points, spin-polarised) to 12 s (432 k-points, spin-polarised, light settings) on 4 vCPUs (Intel Xeon 6975P-C), summing to 32 s.", "r²SCAN single point (8 atoms, 1,024 k-points): 16 s on 16 vCPUs (Intel Xeon).", "r²SCAN relaxation, 2 runs (8 atoms, 4 steps): 11 s (1,024 k-points) and 14 s (432 k-points) on 4 vCPUs.", "r²SCAN single point with band energies (8 atoms, 432 k-points, bands at 208 k-points): 14 s on 4 vCPUs (Intel Xeon 6975P-C).", "r²SCAN single point with density of states (8 atoms, 196 k-points, 1,568-point k-mesh for the density of states): 13 s on 4 vCPUs (Intel Xeon 6975P-C).", "r²SCAN+SOC single point with density of states (8 atoms, 196 k-points, 1,568-point k-mesh for the density of states): 59 s on 4 vCPUs (Intel Xeon Platinum 8488C).", "Together these used 15 vCPU-minutes."]}}